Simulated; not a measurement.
{"material": "P6/mmm YB₂(10-11) on P6₃/mmc C(0001)", "family": "joints between two conductors", "design": {"substrate": "C P6_3/mmc", "film": "YB2", "fit": 1}, "method": "One abrupt interface between two stoichiometric slabs in vacuum, at 0 K, with the film strained to the substrate. Indices are on the axes of each space group's standard setting. Each crystal was relaxed beforehand in r²SCAN+rVV10 in VASP. The learned potential PET-MAD ranked its faces and endings, and with D3 chose the arrangement, and but for magnetic metals and some other magnets set the film's thinning and inner displacements and each slab's far face, which DFT holds as they are. r²SCAN+rVV10 in our DFT code (PAW, 480 eV, dipole correction) relaxed up to 6 Å on each side of the interface, and the same atoms of each slab alone, for up to three pairs of endings. The values are those of the pair with the highest work of separation less the cost of its two cuts, which is the potential's less what the bare slabs gain in DFT.", "check_against_measurements": {"summary": "The works were compared with published values for 30 pairs. The 6 pairs of solid elements, whose values rest on estimated surface energies, were 0.27 J/m² off (root mean square), but the 24 of a metal on a carbide, nitride or boride, mostly measured as liquid drops and then raised by 28% (the median by which the solid metals' calculated surface energies exceed their liquids' measured surface tensions), were 1.3 J/m² too high on average, and their differences hardly beat predicting none (1.15 against 1.26 J/m²). The work functions of 41 faces, nearly all of elements, were 0.31 eV off, and 0.11 eV too low on average. Works between other compounds, and the distance, are unchecked. About a fifth of the library was added after this comparison: most of its magnets, ordered alloys and semimetals, every crystal of over 24 atoms, and those with Pr, Nd or a noble gas.", "properties": {"work of separation": {"bar": "missed, with an error in a change of 1.18 J/m², against a bar of 0.45 and 1.44 for predicting no change", "least_change_taken_as_resolved": "1.45 J/m²"}, "contact potential": {"bar": "missed, with an error in a change of 0.41 eV, against a bar of 0.30 and 0.82 for predicting no change", "least_change_taken_as_resolved": "0.45 eV"}}}, "warnings": ["Nothing tests how far the two crystals would react in time, or whether this interface could be grown. Other faces, endings or oxygen contents can give very different values."], "caution": "Some of these results are doubtful; see the notes after them.", "substrate": {"formula": "C", "space_group": "P6_3/mmc", "lattice_lengths_A": [2.456, 2.456, 6.64], "face": "(0001)", "cells_in_the_ending": 1, "outer_planes_before_relaxing": "C₂, C₂ at 3.3 Å", "bare_work_function_eV": 4.31}, "film": {"formula": "YB2", "space_group": "P6/mmm", "lattice_lengths_A": [3.296, 3.296, 3.86], "face": "(10-11)", "cells_in_the_ending": 1, "outer_planes_before_relaxing": "B, Y at 0.4 Å, B at 0.8 Å, B at 2.3 Å", "on_the_relaxed_bare_face": "each element's outermost atom lies at a depth of 0.0 Å for B and 0.0 Å for Y", "note": "The lattice lengths are the unstrained crystal's, and the bare levels the strained film's.", "bare_work_function_eV": 3.37}, "fit": "5 cells of YB₂(10-11) on 16 of C(0001), with [1-543] along [11-20], in 83.6 Å² and 218 atoms; the film is strained by +3.3% and +2.3% in the plane and −0.9% along its normal", "values": {"work_of_separation_J_per_m2": 0.62, "shortest_distance_across_A": 1.79, "contact_potential_eV": -0.94}, "standard_errors": {}, "definitions": {"work_of_separation_J_per_m2": "The energy to part the interface into two relaxed slabs, with the film still strained.", "shortest_distance_across_A": "The shortest distance between an atom of the substrate and one of the film.", "contact_potential_eV": "The film's work function less the substrate's, on the bare faces that join."}, "search": ["the learned potential PET-MAD, with D3's dispersion, relaxed 32 placings, and has a work of separation of 0.55 J/m² for this one", "C ends, before relaxing and in one cell of its face, in C₂, C₂ at 3.3 Å", "YB₂ ends, before relaxing and in one cell of its face, in B, Y at 0.4 Å, B at 0.8 Å, B at 2.3 Å"], "other_endings": [], "bonding": "shortest distance across 1.79 Å (B–C, the film's atom first); contacts within 1.17 times their covalent radii and 0.7 Å of both atoms' shortest: B–C 2.4 per nm² at 1.79–1.80 Å, Y–C 22.7 per nm² at 2.63–3.10 Å", "structure": {"cell_A": [[9.824, 0.0, 0.0], [-4.912, 8.508, 0.0], [0.0, 0.0, 38.4]], "symbols": "C C C C C C C C C C C C C C C C C C C C C C C C C C C C C C C C C C C C C C C C C C C C C C C C C C C C C C C C C C C C C C C C C C C C C C C C C C C C C C C C C C C C C C C C C C C C C C C C C C C C C C C C C C C C C C C C C C C C C C C C C C C C C C C C B Y B B Y B B Y B B Y B B Y B B Y B B Y B B Y B B Y B B Y B B Y B B Y B B Y B B Y B B Y B B Y B B Y B B Y B B Y B B Y B B Y B B Y B B Y B B Y B B Y B B Y B B Y B B Y B B Y B B Y B", "substrate_atoms": 128, "positions_from_the_learned_potential_A": [[4.89, 8.5, 6.9], [-0.02, 1.41, 6.9], [4.91, 8.51, 10.4], [1.22, 0.71, 10.4], [-4.83, 8.5, 13.89], [0.08, 1.41, 13.89], [-4.79, 8.46, 17.25], [1.37, 0.66, 17.32], [8.58, 2.12, 6.9], [-1.25, 3.54, 6.9], [8.59, 2.12, 10.4], [-0.01, 2.83, 10.4], [-1.15, 2.12, 13.89], [-1.15, 3.54, 13.89], [-1.1, 2.1, 17.35], [0.14, 2.8, 17.22], [7.35, 4.25, 6.9], [-2.48, 5.67, 6.9], [7.36, 4.25, 10.4], [-1.23, 4.96, 10.4], [-2.38, 4.25, 13.89], [-2.38, 5.66, 13.89], [-2.32, 4.2, 17.31], [-1.09, 4.92, 17.25], [6.12, 6.38, 6.9], [-3.7, 7.79, 6.9], [6.13, 6.38, 10.4], [-2.46, 7.09, 10.4], [-3.61, 6.38, 13.88], [-3.61, 7.79, 13.89], [-3.56, 6.34, 17.23], [-2.33, 7.06, 17.35], [-2.48, 8.5, 6.9], [2.44, 1.41, 6.9], [-2.46, 8.51, 10.4], [3.68, 0.71, 10.4], [-2.38, 8.5, 13.9], [2.53, 1.41, 13.89], [-2.35, 8.46, 17.45], [3.78, 0.65, 17.94], [1.21, 2.12, 6.9], [1.21, 3.54, 6.9], [1.22, 2.12, 10.4], [2.45, 2.83, 10.4], [1.3, 2.12, 13.89], [1.3, 3.54, 13.88], [1.36, 2.08, 17.29], [2.59, 2.79, 17.37], [-0.02, 4.25, 6.9], [-0.02, 5.67, 6.9], [-0.01, 4.25, 10.4], [1.22, 4.96, 10.4], [0.08, 4.25, 13.88], [0.08, 5.66, 13.89], [0.14, 4.21, 17.17], [1.36, 4.92, 17.12], [-1.25, 6.38, 6.9], [-1.25, 7.79, 6.9], [-1.23, 6.38, 10.4], [-0.01, 7.09, 10.4], [-1.15, 6.37, 13.9], [-1.15, 7.79, 13.9], [-1.09, 6.34, 17.34], [0.13, 7.06, 17.3], [-0.02, 8.5, 6.9], [4.89, 1.41, 6.9], [-0.01, 8.51, 10.4], [6.13, 0.71, 10.4], [0.07, 8.5, 13.91], [4.99, 1.41, 13.91], [0.14, 8.45, 17.61], [6.27, 0.65, 17.6], [3.66, 2.12, 6.9], [3.66, 3.54, 6.9], [3.68, 2.12, 10.4], [4.91, 2.83, 10.4], [3.76, 2.12, 13.9], [3.76, 3.54, 13.89], [3.82, 2.09, 17.58], [5.03, 2.79, 17.58], [2.44, 4.25, 6.9], [2.44, 5.67, 6.9], [2.45, 4.25, 10.4], [3.68, 4.96, 10.4], [2.53, 4.24, 13.88], [2.53, 5.66, 13.88], [2.59, 4.21, 17.2], [3.81, 4.92, 17.21], [1.21, 6.38, 6.9], [1.21, 7.79, 6.9], [1.22, 6.38, 10.4], [2.45, 7.09, 10.4], [1.3, 6.37, 13.89], [1.3, 7.79, 13.9], [1.36, 6.34, 17.18], [2.59, 7.05, 17.18], [2.44, 8.5, 6.9], [7.35, 1.41, 6.9], [2.45, 8.51, 10.4], [8.59, 0.71, 10.4], [2.53, 8.5, 13.9], [7.44, 1.41, 13.9], [2.57, 8.47, 17.3], [8.72, 0.67, 17.34], [6.12, 2.12, 6.9], [6.12, 3.54, 6.9], [6.13, 2.12, 10.4], [7.36, 2.83, 10.4], [6.21, 2.12, 13.91], [6.21, 3.54, 13.9], [6.3, 2.11, 17.94], [7.51, 2.81, 17.45], [4.89, 4.25, 6.9], [4.89, 5.67, 6.9], [4.91, 4.25, 10.4], [6.13, 4.96, 10.4], [4.99, 4.25, 13.89], [4.99, 5.66, 13.88], [5.04, 4.21, 17.37], [6.26, 4.92, 17.29], [3.66, 6.38, 6.9], [3.66, 7.79, 6.9], [3.68, 6.38, 10.4], [4.91, 7.09, 10.4], [3.76, 6.37, 13.88], [3.76, 7.79, 13.89], [3.81, 6.34, 17.12], [5.03, 7.04, 17.17], [6.12, 2.9, 31.5], [8.69, 1.84, 31.5], [7.32, 4.23, 31.03], [7.67, 0.21, 29.51], [6.32, 2.56, 29.07], [8.86, 1.55, 28.77], [8.3, 2.53, 27.23], [6.91, 4.93, 26.85], [6.52, 2.2, 26.46], [5.95, 3.2, 24.96], [8.5, 2.18, 24.57], [7.1, 4.54, 24.19], [7.53, 0.45, 22.68], [6.15, 2.84, 22.24], [8.74, 1.8, 21.91], [-1.6, 2.83, 20.47], [7.74, 0.07, 19.95], [6.38, 2.3, 19.74], [-0.75, 4.6, 31.5], [1.82, 3.55, 31.5], [0.44, 5.93, 31.03], [0.8, 1.92, 29.51], [-0.56, 4.26, 29.07], [1.98, 3.26, 28.77], [1.42, 4.23, 27.23], [0.04, 6.63, 26.85], [-0.35, 3.9, 26.46], [-0.93, 4.9, 24.96], [1.63, 3.88, 24.57], [0.24, 6.27, 24.2], [0.67, 2.15, 22.67], [-0.75, 4.57, 22.39], [1.85, 3.48, 21.92], [1.26, 4.53, 20.46], [0.83, 1.81, 19.89], [-0.43, 4.08, 20.03], [5.14, 8.0, 31.5], [-2.11, 6.95, 31.5], [1.42, 0.83, 31.03], [6.69, 5.32, 29.51], [5.34, 7.66, 29.07], [-1.95, 6.66, 28.77], [-2.51, 7.64, 27.23], [1.02, 1.52, 26.85], [5.54, 7.31, 26.46], [4.97, 8.3, 24.96], [-2.3, 7.28, 24.57], [1.26, 1.17, 24.19], [6.55, 5.54, 22.67], [5.16, 7.98, 22.39], [-2.1, 6.89, 21.91], [-2.73, 7.85, 20.47], [6.76, 5.23, 19.89], [5.43, 7.46, 20.03], [2.19, 6.3, 31.5], [4.77, 5.25, 31.5], [3.39, 7.64, 31.03], [3.74, 3.62, 29.51], [2.39, 5.96, 29.07], [4.93, 4.96, 28.77], [4.37, 5.94, 27.23], [2.98, 8.33, 26.85], [2.59, 5.61, 26.46], [2.02, 6.6, 24.96], [4.57, 5.58, 24.57], [3.19, 7.98, 24.2], [3.61, 3.84, 22.67], [2.21, 6.26, 22.4], [4.8, 5.18, 21.92], [4.19, 6.22, 20.46], [3.76, 3.59, 19.86], [2.46, 5.83, 20.03], [3.18, 1.2, 31.5], [5.75, 0.14, 31.5], [4.37, 2.53, 31.03], [-0.19, 7.02, 29.51], [3.37, 0.85, 29.07], [1.0, 8.36, 28.77], [5.35, 0.83, 27.23], [3.97, 3.22, 26.85], [3.57, 0.5, 26.46], [3.0, 1.5, 24.96], [5.55, 0.47, 24.57], [4.19, 2.84, 24.17], [-0.32, 7.26, 22.68], [3.2, 1.14, 22.24], [5.77, 0.11, 21.92], [5.21, 1.07, 20.52], [-0.1, 6.89, 19.95], [3.57, 0.68, 19.73]], "relaxed_positions_A": [[4.89, 8.5, 6.9], [-0.02, 1.41, 6.9], [4.91, 8.51, 10.4], [1.22, 0.71, 10.4], [-4.85, 8.47, 13.74], [0.06, 1.38, 13.75], [-4.84, 8.53, 17.04], [1.3, 0.72, 17.08], [8.58, 2.12, 6.9], [-1.25, 3.54, 6.9], [8.59, 2.12, 10.4], [-0.01, 2.83, 10.4], [-1.17, 2.09, 13.75], [-1.17, 3.51, 13.75], [-1.17, 2.16, 17.09], [0.07, 2.86, 17.01], [7.35, 4.25, 6.9], [-2.48, 5.67, 6.9], [7.36, 4.25, 10.4], [-1.23, 4.96, 10.4], [-2.4, 4.22, 13.75], [-2.4, 5.63, 13.74], [-2.38, 4.26, 17.08], [-1.15, 4.99, 17.04], [6.12, 6.38, 6.9], [-3.7, 7.79, 6.9], [6.13, 6.38, 10.4], [-2.46, 7.09, 10.4], [-3.62, 6.34, 13.74], [-3.62, 7.76, 13.74], [-3.62, 6.4, 16.99], [-2.4, 7.13, 17.07], [-2.48, 8.5, 6.9], [2.44, 1.41, 6.9], [-2.46, 8.51, 10.4], [3.68, 0.71, 10.4], [-2.39, 8.47, 13.76], [2.51, 1.38, 13.76], [-2.4, 8.52, 17.19], [3.71, 0.7, 17.71], [1.21, 2.12, 6.9], [1.21, 3.54, 6.9], [1.22, 2.12, 10.4], [2.45, 2.83, 10.4], [1.29, 2.09, 13.75], [1.29, 3.51, 13.74], [1.3, 2.15, 17.07], [2.53, 2.86, 17.15], [-0.02, 4.25, 6.9], [-0.02, 5.67, 6.9], [-0.01, 4.25, 10.4], [1.22, 4.96, 10.4], [0.06, 4.22, 13.73], [0.06, 5.64, 13.74], [0.08, 4.28, 16.97], [1.3, 4.98, 16.93], [-1.25, 6.38, 6.9], [-1.25, 7.79, 6.9], [-1.23, 6.38, 10.4], [-0.01, 7.09, 10.4], [-1.17, 6.34, 13.75], [-1.17, 7.76, 13.76], [-1.16, 6.41, 17.09], [0.07, 7.12, 17.1], [-0.02, 8.5, 6.9], [4.89, 1.41, 6.9], [-0.01, 8.51, 10.4], [6.13, 0.71, 10.4], [0.06, 8.47, 13.77], [4.97, 1.38, 13.78], [0.09, 8.52, 17.37], [6.21, 0.71, 17.36], [3.66, 2.12, 6.9], [3.66, 3.54, 6.9], [3.68, 2.12, 10.4], [4.91, 2.83, 10.4], [3.74, 2.09, 13.77], [3.74, 3.51, 13.76], [3.76, 2.16, 17.35], [4.96, 2.86, 17.36], [2.44, 4.25, 6.9], [2.44, 5.67, 6.9], [2.45, 4.25, 10.4], [3.68, 4.96, 10.4], [2.52, 4.22, 13.74], [2.51, 5.64, 13.73], [2.52, 4.28, 17.0], [3.75, 4.99, 17.0], [1.21, 6.38, 6.9], [1.21, 7.79, 6.9], [1.22, 6.38, 10.4], [2.45, 7.09, 10.4], [1.29, 6.34, 13.74], [1.29, 7.76, 13.76], [1.3, 6.4, 16.99], [2.52, 7.11, 16.99], [2.44, 8.5, 6.9], [7.35, 1.41, 6.9], [2.45, 8.51, 10.4], [8.59, 0.71, 10.4], [2.52, 8.47, 13.75], [7.43, 1.38, 13.77], [2.52, 8.53, 17.1], [8.66, 0.73, 17.1], [6.12, 2.12, 6.9], [6.12, 3.54, 6.9], [6.13, 2.12, 10.4], [7.36, 2.83, 10.4], [6.2, 2.09, 13.78], [6.2, 3.51, 13.77], [6.24, 2.17, 17.71], [7.45, 2.87, 17.2], [4.89, 4.25, 6.9], [4.89, 5.67, 6.9], [4.91, 4.25, 10.4], [6.13, 4.96, 10.4], [4.97, 4.22, 13.75], [4.97, 5.63, 13.74], [4.98, 4.28, 17.16], [6.2, 4.99, 17.06], [3.66, 6.38, 6.9], [3.66, 7.79, 6.9], [3.68, 6.38, 10.4], [4.91, 7.09, 10.4], [3.75, 6.34, 13.73], [3.74, 7.76, 13.74], [3.75, 6.4, 16.92], [4.97, 7.11, 16.97], [6.08, 2.91, 31.28], [8.65, 1.86, 31.28], [7.27, 4.25, 30.81], [7.63, 0.23, 29.29], [6.27, 2.57, 28.85], [8.82, 1.57, 28.55], [8.26, 2.54, 27.01], [6.87, 4.94, 26.63], [6.48, 2.22, 26.24], [5.91, 3.21, 24.74], [8.46, 2.19, 24.35], [7.07, 4.56, 23.96], [7.49, 0.46, 22.46], [6.12, 2.85, 22.02], [8.71, 1.8, 21.68], [-1.65, 2.81, 20.24], [7.72, 0.05, 19.71], [6.38, 2.32, 19.5], [-0.8, 4.61, 31.28], [1.77, 3.56, 31.28], [0.39, 5.95, 30.81], [0.75, 1.93, 29.29], [-0.6, 4.27, 28.85], [1.94, 3.27, 28.55], [1.38, 4.25, 27.01], [-0.01, 6.64, 26.63], [-0.4, 3.92, 26.24], [-0.97, 4.91, 24.74], [1.58, 3.89, 24.35], [0.21, 6.28, 23.99], [0.63, 2.15, 22.46], [-0.78, 4.6, 22.17], [1.82, 3.47, 21.7], [1.23, 4.51, 20.27], [0.79, 1.77, 19.64], [-0.45, 4.05, 19.83], [5.1, 8.01, 31.28], [-2.15, 6.96, 31.28], [1.38, 0.84, 30.81], [6.65, 5.33, 29.29], [5.29, 7.67, 28.85], [-1.99, 6.67, 28.55], [-2.55, 7.65, 27.01], [0.98, 1.53, 26.63], [5.5, 7.32, 26.24], [4.92, 8.31, 24.74], [-2.35, 7.29, 24.35], [1.21, 1.17, 23.97], [6.51, 5.55, 22.45], [5.09, 7.99, 22.17], [-2.14, 6.88, 21.68], [-2.75, 7.85, 20.23], [6.76, 5.22, 19.65], [5.4, 7.44, 19.83], [2.15, 6.31, 31.28], [4.72, 5.26, 31.28], [3.34, 7.65, 30.81], [3.7, 3.63, 29.29], [2.34, 5.97, 28.85], [4.89, 4.97, 28.55], [4.33, 5.95, 27.01], [2.94, 8.34, 26.63], [2.55, 5.62, 26.24], [1.98, 6.61, 24.74], [4.53, 5.59, 24.35], [3.16, 7.98, 23.99], [3.58, 3.83, 22.45], [2.16, 6.28, 22.19], [4.77, 5.18, 21.7], [4.16, 6.2, 20.26], [3.73, 3.57, 19.64], [2.43, 5.82, 19.85], [3.13, 1.21, 31.28], [5.7, 0.16, 31.28], [4.32, 2.54, 30.81], [-0.23, 7.03, 29.29], [3.33, 0.87, 28.85], [0.96, 8.37, 28.55], [5.31, 0.84, 27.01], [3.92, 3.24, 26.63], [3.53, 0.51, 26.24], [2.96, 1.51, 24.74], [5.51, 0.49, 24.35], [4.15, 2.86, 23.95], [-0.36, 7.27, 22.46], [3.15, 1.14, 22.01], [5.73, 0.1, 21.7], [5.18, 1.07, 20.28], [-0.13, 6.86, 19.72], [3.51, 0.67, 19.49]], "largest_force_eV_per_A": 0.196}, "notes_on_the_results": {"warnings": ["C has few states at its Fermi level, which its faces, strain or doping can therefore move, and it's calculated without spin–orbit coupling."]}, "run_times": ["structure search with the learned potential PET-MAD and D3 (218 atoms): 1,150 s on 16 vCPUs (AMD EPYC).", "r²SCAN+rVV10 relaxation of a slab in our DFT code, 3 runs (90 to 218 atoms): 102 to 1,150 s each on 16 vCPUs (AMD EPYC, Intel Xeon).", "r²SCAN+rVV10 single point of a slab in our DFT code (218 atoms): 628 s on 60 vCPUs (Intel Xeon).", "r²SCAN+rVV10 single point of a slab in our DFT code, 2 runs (90 to 128 atoms): 191 to 569 s each on 16 vCPUs (AMD EPYC, Intel Xeon)."]}